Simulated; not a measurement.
{"formula": "YRh", "space_group": "Cmcm", "property": "optical response and colour of a metal", "method": {"name": "r²SCAN", "program": "dft", "known_error": "In our tests on 21 metals, its reflectance near 633 nm missed the measured one by 4 percentage points in the median, but by 19 to 28 in copper, TiN and AuAl₂, and in an earlier test by 38 in VN."}, "notes": ["The spectrum is that of independent particles, without local fields or spin–orbit coupling. The free electrons' damping isn't calculated, but taken as 0.1 eV. The transitions between bands are smeared by 0.1 eV, and their lifetimes, which would smooth peaks and dips, are left out.", "A reflectance is a flat surface's at normal incidence, and the colour is that of its mirror reflection in daylight. They and ε are means over polarisations. The film is free-standing and has that mean ε, and the sunlight is AM1.5G. The sphere is far smaller than the wavelength, and a value for a range is a mean over photon energy.", "The lowest plasmon is taken as the first energy at which ε₁ rises through zero with an ε₂ under 2, or under 5 if that zero is sharp. The strongest peak of energy loss can lie far higher. Over 8 eV ε₁ often grazes zero, so the plasmon can be many eV wide, and another zero could have counted. Its energy hasn't been tested against measurement."], "structure": {"cell": {"a": 3.81, "b": 10.61, "c": 4.166}, "sites": [["Y", "4c", 0, 0.1424, 0.25], ["Rh", "4c", 0, 0.416, 0.25]], "relaxed_in": "r²SCAN", "starting_structure": "a calculated one from the Alexandria database"}, "values": {"unscreened_plasma_energy_of_free_electrons_eV": 2.24, "least_unscreened_plasma_energy_over_polarisations_eV": 1.8, "polarisation_of_plasmon_and_onset": "along c", "lowest_plasmon_eV": 10.17, "interband_onset_eV": null, "reflectance_percent": {"450 nm": 57, "550 nm": 59, "633 nm": 59, "650 nm": 59}, "permittivity_at_633_nm": {"ε1": -0.46, "ε2": 26}, "interband_ε2": {"0.5 eV": 51, "0.75 eV": 48, "1 eV": 45, "1.25 eV": 37, "1.5 eV": 32, "2 eV": 25, "3 eV": 14, "5 eV": 5.6}, "plasmonic_quality_−ε1/ε2_at_633_nm": 0.02, "colour_CIELAB": {"L*": 81, "a*": 0, "b*": 2, "C*": 2}, "sunlight_absorbed_by_an_opaque_piece_percent": 41, "daylight_through_a_10_nm_film_percent": 18, "width_of_hyperbolic_range_eV": 0.0, "absorption_of_a_small_sphere_in_water_um2_per_um3": {"400 to 700 nm": 13, "700 to 1350 nm": 3.8}, "mean_interband_ε2_from_800_to_2500_nm": 42}, "ground_state": {"method": "r²SCAN", "program": "dft", "energy_above_hull_meV_per_atom": 66, "magnetic_order": "none"}, "notes_on_the_results": {"notes": ["The free electrons' plasma energy is 2.24 eV (2.1 along a, 1.8 along b and 2.7 along c). The plasmon is given for light polarised along c, where the crystal conducts best. That polarisation's ε₁ first rises through zero at 0.30 eV, but with an ε₂ of 78 that is too damped to count as a plasmon. The lowest zero that is sharp, or has little loss, is the plasmon at 10.17 eV.", "Up to 8 eV, the mean ε₂ of the transitions between bands has a local peak of 6.9 at 5.6 eV. For light polarised along c, the ε₂ of the transitions between bands is already over 1 at 0.3 eV, the lowest energy that is looked at, so no onset is given. A clear window, in which it stays under 1 just above the plasmon, is looked for only where the plasmon lies under 5 eV.", "At 633 nm, by axis, ε is −8.8 + 25i along a, 7.9 + 26i along b and −0.46 + 27i along c. Depending on the polarisation, it reflects 64% along a, 54% along b and 59% along c, a contrast of 10 points.", "The absorption of a small sphere of it in water has no strong, clear peak between 0.5 and 5 eV, but rises to 92 μm² per μm³ by 5 eV. The sphere's plasmon needs ε₁ near −3.5 and a small ε₂.", "From 1.41 eV to 2.88 eV, ε₁ is negative for one polarisation and positive for another, and that is the widest of several such stretches. But to count as hyperbolic it has to be larger in size than ε₂ in both, and no such range is 0.05 eV wide. Within that stretch it comes nearest at 1.93 eV, where ε is −8.4 + 26i along a, 8.3 + 26i along b and −0.53 + 28i along c.", "The remaining notes are on the crystal's structure and ground state.", "The crystal lies 66 meV per atom above another structure of this formula, a measured one (COD 2310893) in space group Pm-3m."]}, "run_times": {"this_property": ["r²SCAN single point with independent-particle optics (4 atoms, 672 k-points, 336-point k-mesh for the optics, 74 bands, k·p interpolation between the k-points): 23 s on 4 vCPUs (AMD EPYC)."]}}